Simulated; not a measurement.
{"formula": "Rb2Sn2O3", "space_group": "R-3m", "property": "band gap under pressure", "method": {"name": "r²SCAN, from cells of slightly less and more volume with the shape and atoms relaxed, at 0 K", "program": "dft", "known_error": "In our tests of r²SCAN on nine mostly stiff crystals without moments, the gap's dE/d ln V was on average 1.0 eV from the measured one and its dE/dP 7 meV per GPa, though a soft crystal's error per GPa can be many times that."}, "notes": ["The slopes leave out spin–orbit coupling, which can change them.", "The remaining notes are on the crystal's structure and ground state.", "The gap in r²SCAN is typically 20 to 30% too narrow, by our tests."], "structure": {"cell": {"a": 6.111, "c": 15.128}, "sites": [["Rb", "3a", 0, 0, 0], ["Rb", "3b", 0, 0, 0.5], ["Sn", "6c", 0, 0, 0.2357], ["O", "9d", 0.5, 0, 0.5]], "relaxed_in": "r²SCAN", "starting_structure": "a measured one from the Crystallography Open Database"}, "values": {"gap_slope_with_pressure_meV_per_GPa": -112, "gap_slope_with_log_volume_eV": 3.02, "least_direct_gap_slope_with_log_volume_eV": 3.02, "hydrostatic_bulk_modulus_GPa": 26.9}, "ground_state": {"method": "r²SCAN", "program": "dft", "energy_above_hull_meV_per_atom": 0, "band_gap_eV": 1.37, "band_gap_with_spin_orbit_eV": 1.27, "magnetic_order": "none"}, "notes_on_the_results": {"notes": ["With 2% less and more volume (steps of 0.02 in ln V), and the shape and atoms relaxed, the pressure changes by +0.57 and −0.50 GPa, which is a bulk modulus of 26.9 GPa. Each 1% of volume changes a by 0.20% and c by 0.59%.", "The r²SCAN gap changes by −62 meV when squeezed and by +59 meV when stretched, so dE/d ln V is 3.02 eV and dE/dP is −112.3 meV per GPa.", "The gap stays direct, so the least direct gap has nearly the same slope."]}, "run_times": {"this_property": ["r²SCAN relaxation in a fixed cell, 5 runs (7 atoms, 6×6×6 k-mesh): from 6 s (1 step) to 10 s (3 steps) on 4 vCPUs, summing to 40 s.", "r²SCAN single point with band energies, 3 runs (7 atoms, 4×4×4 k-mesh, bands at 35 k-points): 6 to 7 s each on 4 vCPUs (AMD EPYC), summing to 19 s.", "Together these used 3.9 vCPU-minutes."]}}